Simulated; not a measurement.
{"formula": "CaGa6Se10", "space_group": "C2", "property": "relaxed structure and formation energy", "method": {"name": "r²SCAN+rVV10", "program": "dft"}, "notes": ["A learned potential took the relaxation's first steps, and DFT finished it. No distortion of lower symmetry was looked for, except any that an order of spins or orbitals brings, so the crystal may be unstable against one.", "The hull is built from a list of measured and predicted phases of these elements, in the same method. Most of those were relaxed by a learned potential and then loosely by DFT, which in a few left the potential's cell as it was.", "A label such as Ga1 counts that element's sites, in the structure's order.", "The formation energy is relative to fcc Ca, α-Ga and trigonal Se.", "Our list of phases has no other structure of this formula, so none was compared.", "The gap in r²SCAN+rVV10 is typically 20 to 30% too narrow, by our tests."], "values": {"formation_energy_eV_per_atom": -0.883, "energy_above_hull_meV_per_atom": 8, "cohesive_energy_eV_per_atom": 3.67, "band_gap_eV": 1.91, "gap_is_direct": true, "least_direct_gap_eV": 1.91, "density_g_per_cm3": 4.77, "volume_Å3_per_atom": 25.58, "magnetic_order": "none", "dimensions_of_bonding": 3, "is_polar": true, "nearest_neighbours_Å": {"Ga–Se": 2.34, "Ca–Se": 2.96}, "neighbours": {"Ca": "6 Se at 2.96 to 3.05 Å", "Ga1, Ga2, Ga3, Ga4, Ga5 and Ga6": "4 Se at 2.34 to 2.51 Å [GaSe₄ tetrahedron, angles 94 to 120°]", "Se1 and Se2": "2 Ga at 2.42 to 2.46 Å (91 to 115° apart) and 2 Ca at 3.02 to 3.05 Å", "Se3": "2 Ga at 2.34 and 2.35 Å (94° apart)", "Se4, Se5, Se10 and Se11": "2 Ga at 2.37 to 2.42 Å (92 to 115° apart) and 1 Ca at 2.96 to 3.05 Å", "Se6, Se7, Se8 and Se9": "3 Ga at 2.41 to 2.51 Å"}, "shortest_distances_of_other_pairs_Å": {"Ga–Ga": 3.19, "Ca–Ga": 3.37}, "lowest_mixture_of_other_formulas": [{"formula": "Ga2Se3", "space_group": "Cc", "share_of_atoms": 0.588, "formation_energy_eV_per_atom": -0.694, "structure_is_from": "the Materials Project"}, {"formula": "CaGa2Se4", "space_group": "Fddd", "share_of_atoms": 0.412, "formation_energy_eV_per_atom": -1.172, "structure_is_from": "the Materials Project"}], "energy_above_that_mixture_meV_per_atom": 8}, "structure": {"cell": {"a": 13.613, "b": 13.5, "c": 9.466, "beta": 89.81}, "sites": [["Ca", "4c", 0.1303, -0.0018, 0.2471], ["Ga", "4c", 0.0413, 0.3384, 0.1666], ["Ga", "4c", 0.0463, 0.8224, 0.6696], ["Ga", "4c", 0.1433, 0.1455, 0.9237], ["Ga", "4c", 0.2071, 0.759, 0.3782], ["Ga", "4c", 0.2186, 0.4728, 0.3402], ["Ga", "4c", 0.245, 0.7137, 0.7571], ["Se", "2a", 0, 0.0479, 0], ["Se", "2b", 0, 0.9483, 0.5], ["Se", "4c", 0.0616, 0.5012, 0.2455], ["Se", "4c", 0.0925, 0.7855, 0.1872], ["Se", "4c", 0.0909, 0.2124, 0.331], ["Se", "4c", 0.1249, 0.3227, 0.9306], ["Se", "4c", 0.1231, 0.675, 0.5724], ["Se", "4c", 0.1759, 0.1234, 0.6713], ["Se", "4c", 0.1793, 0.8755, 0.8247], ["Se", "4c", 0.2091, 0.4131, 0.5811], ["Se", "4c", 0.22, 0.5923, 0.9362]], "relaxed_in": "r²SCAN+rVV10", "before_relaxation": {"source": "a guess, made by putting other elements into another crystal's structure, and relaxing or resizing it with learned potentials", "space_group": "C2", "cell": {"a": 13.827, "b": 13.617, "c": 9.569, "beta": 90.31}, "sites": [["Ca", "4c", 0.1273, 0, 0.2494], ["Ga", "4c", 0.0425, 0.3369, 0.1643], ["Ga", "4c", 0.0476, 0.8227, 0.6685], ["Ga", "4c", 0.1429, 0.1448, 0.9254], ["Ga", "4c", 0.2052, 0.7603, 0.3777], ["Ga", "4c", 0.2183, 0.4716, 0.34], ["Ga", "4c", 0.2449, 0.7137, 0.7556], ["Se", "2a", 0, 0.0483, 0], ["Se", "2b", 0, 0.947, 0.5], ["Se", "4c", 0.0636, 0.4985, 0.2425], ["Se", "4c", 0.0897, 0.7885, 0.1904], ["Se", "4c", 0.0932, 0.2134, 0.3293], ["Se", "4c", 0.1224, 0.3205, 0.9308], ["Se", "4c", 0.124, 0.6771, 0.5711], ["Se", "4c", 0.1804, 0.124, 0.6753], ["Se", "4c", 0.1805, 0.8745, 0.8213], ["Se", "4c", 0.2136, 0.4145, 0.5807], ["Se", "4c", 0.2238, 0.5915, 0.9313]]}}, "notes_on_the_results": {"notes": ["Through its 6 Se, Ca shares edges with 4 Ga, and corners with 2 Ca (Ca–Se–Ca 154°) and 4 Ga. Through its 4 Se, each Ga shares edges with 0 to 1 Ca and 0 to 1 Ga, and corners with 0 to 1 Ca and 4 to 6 Ga (Ga–Se–Ga 91 to 115°).", "The relaxed crystal is itself among the listed phases, one built by analogy with a form of CaGa₆Te₁₀.", "No moments survive from a start with parallel spins.", "The band gap is direct, at Γ."], "on_the_method": {"known_error": "On compounds with a large volume per atom in our tests, it missed measured formation enthalpies by 0.06 eV per atom and volumes by 1.7% on average. Its competing phases and elements may have used any of our builds. Put on one zero, their energies agreed within 0.13 meV per atom in nine of ten, but about one magnetic run in fifty ended in another state."}}, "run_times": {"relaxation_and_ground_state": ["The learned potential PET-MAD, first guess at the structure, which DFT may not use (34 atoms): 11 s on 4 vCPUs (AMD EPYC).", "r²SCAN+rVV10 single point, 2 runs (34 atoms): 48 s (48 k-points) and 72 s (18 k-points, spin-polarised) on 16 vCPUs (Intel Xeon).", "r²SCAN+rVV10 relaxation (34 atoms, 18 k-points, 6 steps): 51 s on 16 vCPUs (Intel Xeon).", "r²SCAN+rVV10 single point with band energies, 2 runs (34 atoms, 18 k-points): 38 s (bands at 5 k-points) and 65 s (bands at 48 k-points) on 16 vCPUs (Intel Xeon).", "Together these used 74 vCPU-minutes."]}}